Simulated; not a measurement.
{"formula": "CaP4O11", "space_group": "Cmce", "property": "point defect", "of": {"defect": "S on O's site", "site": ["O", "16g", 0.1266, 0.1502, 0.601]}, "method": {"name": "r²SCAN supercell at one k-point, searched from several starting structures in PBEsol, corrected for its size, and set against HSE06's band edges", "program": "VASP 6.6.1, with our DFT code for the band edges and the permittivity, and pydefect 0.10.1 for the correction"}, "notes": ["An electron that might trap itself beside it wasn't sought. Only the nearest neighbours are listed, so longer bonds may be left out.", "The remaining notes are on the crystal's structure and ground state.", "The gap in r²SCAN is typically 20 to 30% too narrow, by our tests."], "caution": "Some of these results are doubtful; see the notes after them.", "values": {"stable_charges": null, "transition_levels": null, "formation_energy_with_fermi_level_at_valence_band_top_eV": null, "formation_energy_with_fermi_level_in_mid_gap_eV": null}, "structure": {"cell": {"a": 12.715, "b": 12.182, "c": 12.708}, "sites": [["Ca", "8f", 0, 0.2335, 0.0281], ["P", "8d", 0.1792, 0, 0], ["P", "8f", 0, 0.094, 0.2876], ["P", "16g", 0.1736, 0.0619, 0.6622], ["O", "8e", 0.25, 0.3905, 0.25], ["O", "8f", 0, 0.1339, 0.3969], ["O", "8f", 0, 0.1667, 0.1958], ["O", "16g", 0.0979, 0.0096, 0.2697], ["O", "16g", 0.1251, 0.1047, 0.9788], ["O", "16g", 0.1266, 0.1502, 0.601], ["O", "16g", 0.2386, 0.0238, 0.403]], "relaxed_in": "r²SCAN", "starting_structure": "a calculated one from the Materials Project"}, "ground_state": {"method": "r²SCAN", "program": "our DFT code", "energy_above_hull_meV_per_atom": 0, "magnetic_order": "none"}, "notes_on_the_results": {"notes": ["Charges from +2 to −2 were calculated, in a supercell of 128 atoms whose images lie 12.2 Å apart. There, at one mean-value k-point, away from Γ, VASP relaxed 18 defect structures with PBEsol, and then, with r²SCAN, the best at each charge that the defect held. A relaxation stops, often at its first step in the second functional, once it is predicted to gain under 4 meV more in the first or 8 meV in the second, and that gain is counted. One that runs out of steps may have up to 50 meV left. The size correction (after Kumagai and Oba) uses a static permittivity of 3.9 to 5.7 by axis. Of three sites it is on the one that is lowest at a charge of 0, by 0.22 and 0.33 eV in PBEsol. Its other charges were started only there, and on another site its levels may differ. Of the seven sites that O has, only three were calculated.", "The band edges are HSE06's, by our DFT code, 7.4 eV apart. Aligned by the mean electrostatic potential, HSE06's valence-band top lies 0.85 eV below r²SCAN's, and its conduction-band bottom 0.32 eV above r²SCAN's, whose gap is 6.23 eV with the supercell's settings. Unless it is said below, a deep level stays put while those edges move, so its depth changes by that edge's shift.", "The defect's levels aren't settled, since at a charge of +2 a run didn't finish or didn't settle, and at a charge of −2 the whole cell rearranged. Started from the same rearrangement, the perfect supercell gains nothing that matters in PBEsol, so the rearrangement is the defect's own, and reaches too far for this cell.", "The study goes on without counting those runs of the defect, so none of the numbers below is settled. As the Fermi level rises through the gap, the defect's charge goes from +2 to +1, then 0, then −2. (+2/+1) lies 0.94 eV above the valence-band top and 6.47 eV below the conduction-band bottom. (+1/0) lies 1.54 eV above the valence-band top and 5.86 eV below the conduction-band bottom. (0/−2) lies 5.60 eV above the valence-band top and 1.80 eV below the conduction-band bottom. It takes more than one electron at once (negative U), and there the charge −1 lies 0.71 eV higher.", "At a charge of 0, it has 1 P at 1.89 Å, where O had 1 P at 1.45 Å, and lies 1.1 Å off the site. At a charge of +1, with one unpaired electron and 65% of the atoms' spin on one S, it has 1 P at 2.00 Å, where O had 1 P at 1.45 Å, and lies 1.3 Å off the site, and 2 O atoms have moved 0.8 Å towards the defect's site. At a charge of +2, it has 1 O at 1.74 Å and 1 P at 2.08 Å, where O had 1 P at 1.45 Å, and lies 1.4 Å off the site, and 4 O atoms have moved 0.6 to 0.8 Å off their sites. At a charge of −2, it has 1 P at 1.98 Å and 1 Ca at 2.80 Å, where O had 1 P at 1.45 Å and 1 Ca at 2.34 Å, and lies 1.4 Å off the site, and 2 O atoms have moved 1.4 to 1.5 Å away from the defect's site.", "Formation energy, not settled: 0.53 eV with the Fermi level in mid-gap (−1.95 eV at the valence-band top and −3.08 eV at the conduction-band bottom), under the conditions of growth that favour the defect most, with chemical potentials, counted from the elements at 0 K, of −0.03 eV for S and −2.75 eV for O, in equilibrium with solid P₄S₁₀ from the Materials Project and solid CaP₂O₆. Where the energy is below zero, the defect would form until it had moved the Fermi level.", "At a charge of +1 the defect can capture an electron from the conduction-band bottom, which frees 5.86 eV. Its luminescence isn't settled, since its levels aren't, so these numbers are only for information. The atoms then move, by 6.8 amu^½ Å in mass-weighted distance, and give 1.69 eV to phonons, so the emission peaks at 4.17 eV. Of that relaxation, 0.37 eV is the correction for the cell's size, mostly for the ions' polarisation beyond it. The motion and its forces are only those within the cell. By the forces that set off that motion, the phonons' mean energy is 74 meV, and so the Huang–Rhys factor is 23. That makes the band 0.83 eV wide at half its height in the cold, and 0.88 eV at 300 K. The two states' parabolas cross 2.6 eV up, which is the classical barrier to capture without light. Any error in HSE06's gap passes into these energies.", "At a charge of +2 and −2 at least one starting structure didn't settle, or rearranged the whole cell, and is left out.", "These further numbers aren't settled. Another state at a charge of −2 isn't counted, since the whole cell rearranged. If it is counted, then by r²SCAN's own states, at +2, +1, 0, −1 and −2, (0/−2) lies 2.14 eV below the conduction-band bottom."], "on_the_method": {"known_error": "This sort of defect wasn't checked systematically, but donors' levels deeper than 0.1 eV were 0.4 eV from measured ones on average, and anion vacancies' 0.6 eV; formation energies were 0.5 eV off for Schottky and Frenkel pairs, nearly all in halides, and a like calculation of neutral oxygen vacancies was 0.8 eV off."}}, "run_times": {"this_property": ["Our DFT code, r²SCAN single point (64 atoms, 16 k-points): 17 s on 16 vCPUs (Intel Xeon).", "Our DFT code, HSE06 single point with band energies (64 atoms, 8 k-points, bands at 1 k-point): 4.5 min on 32 vCPUs (Intel Xeon).", "Our DFT code, r²SCAN single point with band energies (64 atoms, 32 k-points, bands at 4 k-points): 11 s on 16 vCPUs (AMD EPYC).", "Our DFT code, r²SCAN DFPT Γ-point phonons, permittivity and Born charges with their ground state (64 atoms, 16 k-points, further k-points of its own for the field's response): 9.6 min on 16 vCPUs (Intel Xeon).", "pydefect, finite-size charge corrections, 19 runs: 2 to 3 s each on 4 vCPUs (AMD EPYC), summing to 49 s.", "Its runs, timed or not, include those on the perfect crystal, and any on an element, but not those behind its hull of competing phases."]}}